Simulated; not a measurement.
{"material": "amorphous Zr₀.₆Ga₀.₄O₁.₈ on Si", "family": "amorphous insulators on silicon, germanium and other cubic channels", "design": {"channel": "Si", "host": "Zr", "guest": "Ga", "share": 0.4, "nitrogen": 0}, "what": "one periodic stack of amorphous Zr₀.₆Ga₀.₄O₁.₈ and Si(001), with two interfaces", "formula": "Ga16Zr24O88Si88", "method": "A stack is periodic, with two abrupt interfaces on Si(001), and has no native oxide, interlayer, hydrogen or fixed charge. The insulator has just enough extra anions to take the electrons of the faces' cut bonds. The insulator was melted and quenched between the faces by the learned potential PET-MAD, with every mass set to 25 u, under restraints that keep the channel whole, its back bonds free of anions, the anions apart and the film unpolarised. Then r²SCAN relaxed it for up to about eight steps at one k-point, with the channel's inner planes held, and lined up the two sides by the potentials at their atoms. The insulator's edges are medians over 6 cells of the glass alone, which PET-MAD quenched and r²SCAN relaxed. They are from PBE0 with 1/ε∞ of exact exchange, in one snapshot of PET-MAD's zero-point and 300 K vibrations. The channel's edges are HSE06's at r²SCAN's lattice, with the valence edge raised as spin–orbit coupling raises r²SCAN's. The code is our DFT code, but for the channel's lattice and spin–orbit shift and the glass's ε∞, which are VASP's.", "check_against_measurements": {"summary": "This method failed its check, against internal photoemission from one group on 12 channels and photoemission from seven groups on silicon. Between channels, a change in the insulator's conduction edge over the channel's valence edge was 0.68 eV off (root mean square), where 0.5 was allowed and predicting no change gives 0.70. A change of insulator was 0.69 eV off for electrons, against 0.64, and 0.87 for holes, against 0.92. Without silica, both were about twice as far off as predicting no change. Against internal photoemission, the conduction edges of insulators other than silica lay 0.5 eV too low on silicon, on average, and 0.5 eV too high on germanium. Barriers for holes were 0.7 eV too high on average, and Al₂O₃'s and HfO₂'s on silicon 0.9 to 2.3 eV too high. Nine of the alloy channels weren't compared, SiGe among them. The channel's gap, which the barrier for electrons subtracts, is unchecked, as are the density, the permittivity and the bonds.", "properties": {}}, "caveats": ["The potential feels no long-range field, and it sets where the ions near the interface end up, and so the interface's dipole. Melting eight pairs again in r²SCAN moved their mean barriers by up to 0.7 eV, and the standard errors leave that out.", "A stack has a gap if r²SCAN gives it over 0.3 eV at its one k-point. The others are averaged in, and the mean is unsound if they are the majority.", "By our own rule, a cell is partly crystallised if its cations' strongest Bragg peak is over half a perfect crystal's. Glassy ones have 0.15 to 0.4 of it, and some lie between.", "The hybrid's gaps of these glasses can miss those of real films by about 2 eV either way. Silica's is 9.9 eV against a measured 8.9 (Afanas'ev and Stesmans, 2000)."], "why_null": "On silicon, melts by this potential put the conduction edges of Al₂O₃, AlN and ZrO₂ 0.9 to 1.7 eV below those from internal photoemission, so such melts' barriers are left null where the cations are mostly Al or mostly Zr.", "against_photoemission": "This very pair wasn't compared. In the check's ZrO₂ on Si, the insulator's conduction edge over the channel's valence edge is 0.57 eV below the median of 3 series of measurements (whose values span 1.0 eV), and the barrier for holes is 0.30 eV above the median of 3 series of measurements (whose values span 0.6 eV). This design may miss by another amount.", "this_stack": {"electron_barrier_ev": null, "hole_barrier_ev": null, "r2scan_gap_at_one_k_point_ev": 1.094}, "mean_of_all_stacks": {"electron_barrier_ev": null, "hole_barrier_ev": null, "percent_with_a_gap": 100.0}, "partly_crystallised": false, "strongest_bragg_peak_of_the_cations": 0.229, "mean_atom_of_the_channel_faces": {"bonds_to_insulator_anions": 2.0, "bonds_to_insulator_cations": 0.0, "bonds_along_the_face": 0.0, "share_with_under_four_bonds": 0.0}, "largest_force_left_ev_angstrom": 0.055, "quench_ps": 13.8, "structure_from_learned_potential": {"lattice_angstrom": [[10.88, 0.0, 0.0], [0.0, 10.88, 0.0], [0.0, 0.0, 31.096]], "sites_fractional": [["Si", 0.983, 0.9816, 0.4393], ["Si", 0.2784, 0.2717, 0.4352], ["Si", 0.0271, 0.5189, 0.4373], ["Si", 0.226, 0.7316, 0.4448], ["Si", 0.5196, 0.014, 0.4446], ["Si", 0.712, 0.2345, 0.4395], ["Si", 0.4747, 0.4846, 0.436], ["Si", 0.7865, 0.7624, 0.4441], ["Si", 0.131, 0.3763, 0.3933], ["Si", 0.3815, 0.1192, 0.3956], ["Si", 0.1256, 0.8735, 0.3963], ["Si", 0.3669, 0.6302, 0.3958], ["Si", 0.6183, 0.3762, 0.3929], ["Si", 0.8705, 0.1288, 0.3984], ["Si", 0.6286, 0.8682, 0.4011], ["Si", 0.8807, 0.6244, 0.3947], ["Si", 0.9979, 0.2497, 0.3521], ["Si", 0.2506, 0.9987, 0.3518], ["Si", 0.0021, 0.751, 0.3503], ["Si", 0.251, 0.5032, 0.3494], ["Si", 0.4982, 0.2475, 0.3494], ["Si", 0.7486, 0.9983, 0.3531], ["Si", 0.5009, 0.7515, 0.3532], ["Si", 0.7508, 0.5004, 0.3512], ["Si", 0.125, 0.125, 0.3061], ["Si", 0.375, 0.375, 0.3061], ["Si", 0.125, 0.625, 0.3061], ["Si", 0.375, 0.875, 0.3061], ["Si", 0.625, 0.125, 0.3061], ["Si", 0.875, 0.375, 0.3061], ["Si", 0.625, 0.625, 0.3061], ["Si", 0.875, 0.875, 0.3061], ["Si", 0.0, 0.0, 0.2624], ["Si", 0.25, 0.25, 0.2624], ["Si", 0.0, 0.5, 0.2624], ["Si", 0.25, 0.75, 0.2624], ["Si", 0.5, 0.0, 0.2624], ["Si", 0.75, 0.25, 0.2624], ["Si", 0.5, 0.5, 0.2624], ["Si", 0.75, 0.75, 0.2624], ["Si", 0.125, 0.375, 0.2187], ["Si", 0.375, 0.125, 0.2187], ["Si", 0.125, 0.875, 0.2187], ["Si", 0.375, 0.625, 0.2187], ["Si", 0.625, 0.375, 0.2187], ["Si", 0.875, 0.125, 0.2187], ["Si", 0.625, 0.875, 0.2187], ["Si", 0.875, 0.625, 0.2187], ["Si", 0.0, 0.25, 0.1749], ["Si", 0.25, 0.0, 0.1749], ["Si", 0.0, 0.75, 0.1749], ["Si", 0.25, 0.5, 0.1749], ["Si", 0.5, 0.25, 0.1749], ["Si", 0.75, 0.0, 0.1749], ["Si", 0.5, 0.75, 0.1749], ["Si", 0.75, 0.5, 0.1749], ["Si", 0.125, 0.125, 0.1312], ["Si", 0.375, 0.375, 0.1312], ["Si", 0.125, 0.625, 0.1312], ["Si", 0.375, 0.875, 0.1312], ["Si", 0.625, 0.125, 0.1312], ["Si", 0.875, 0.375, 0.1312], ["Si", 0.625, 0.625, 0.1312], ["Si", 0.875, 0.875, 0.1312], ["Si", 0.0061, 0.9979, 0.0847], ["Si", 0.2513, 0.2435, 0.0869], ["Si", 0.9953, 0.5034, 0.0853], ["Si", 0.2472, 0.7467, 0.0883], ["Si", 0.5045, 0.9998, 0.0882], ["Si", 0.758, 0.2464, 0.0839], ["Si", 0.504, 0.4936, 0.0899], ["Si", 0.7553, 0.7465, 0.0871], ["Si", 0.1294, 0.378, 0.0455], ["Si", 0.376, 0.1111, 0.0428], ["Si", 0.1288, 0.8637, 0.0405], ["Si", 0.3771, 0.6192, 0.0491], ["Si", 0.6214, 0.3718, 0.0432], ["Si", 0.8927, 0.1253, 0.0368], ["Si", 0.6382, 0.8819, 0.0457], ["Si", 0.8634, 0.6203, 0.0373], ["Si", 0.02, 0.2664, 0.9936], ["Si", 0.295, 0.9465, 0.9995], ["Si", 0.9794, 0.7628, 0.9958], ["Si", 0.2848, 0.4728, 0.0043], ["Si", 0.4838, 0.2538, 0.0008], ["Si", 0.7784, 0.9779, 0.9961], ["Si", 0.5037, 0.7498, 0.0116], ["Si", 0.6878, 0.5307, 0.9958], ["O", 0.5226, 0.9004, 0.7694], ["Zr", 0.3383, 0.9576, 0.7391], ["O", 0.5739, 0.6625, 0.6526], ["Zr", 0.5169, 0.5614, 0.5429], ["Zr", 0.7877, 0.2055, 0.8252], ["Ga", 0.9088, 0.1741, 0.5857], ["Ga", 0.8592, 0.4697, 0.6976], ["O", 0.8537, 0.5822, 0.6509], ["O", 0.4077, 0.394, 0.6583], ["O", 0.121, 0.6262, 0.4564], ["Zr", 0.1605, 0.0907, 0.9104], ["O", 0.8662, 0.0244, 0.7121], ["O", 0.9551, 0.1928, 0.78], ["O", 0.2403, 0.3052, 0.7192], ["O", 0.0335, 0.0603, 0.5911], ["Ga", 0.0708, 0.3461, 0.8405], ["Ga", 0.1499, 0.4377, 0.6954], ["Zr", 0.6966, 0.9521, 0.7409], ["O", 0.8176, 0.8038, 0.7215], ["O", 0.0359, 0.7062, 0.9515], ["O", 0.6966, 0.4597, 0.9503], ["O", 0.9186, 0.3411, 0.9653], ["O", 0.5575, 0.1804, 0.8325], ["Zr", 0.2686, 0.3682, 0.6035], ["O", 0.1563, 0.2871, 0.5636], ["O", 0.6745, 0.4226, 0.6458], ["O", 0.9029, 0.5486, 0.5596], ["O", 0.7002, 0.3793, 0.8006], ["O", 0.8416, 0.2966, 0.6902], ["O", 0.2926, 0.2486, 0.8956], ["Zr", 0.4595, 0.8126, 0.6363], ["O", 0.8923, 0.0515, 0.8421], ["O", 0.8777, 0.8691, 0.9792], ["Ga", 0.8779, 0.7847, 0.8141], ["Ga", 0.8953, 0.6976, 0.5339], ["O", 0.9047, 0.7927, 0.8739], ["O", 0.9634, 0.4549, 0.4788], ["O", 0.3946, 0.3347, 0.8038], ["O", 0.1491, 0.4579, 0.6395], ["O", 0.8201, 0.8475, 0.627], ["O", 0.1311, 0.2405, 0.9576], ["Zr", 0.5432, 0.4844, 0.6892], ["Zr", 0.0074, 0.8866, 0.7136], ["O", 0.2397, 0.5442, 0.7359], ["Ga", 0.2144, 0.3711, 0.9247], ["O", 0.5341, 0.3267, 0.7253], ["O", 0.0062, 0.4733, 0.7261], ["O", 0.3789, 0.3755, 0.4503], ["Zr", 0.0681, 0.0451, 0.8026], ["Zr", 0.8557, 0.3849, 0.523], ["Ga", 0.3556, 0.6728, 0.735], ["O", 0.5203, 0.5509, 0.4799], ["O", 0.7258, 0.0184, 0.9486], ["O", 0.4132, 0.0518, 0.8827], ["O", 0.7129, 0.1399, 0.764], ["O", 0.6221, 0.9004, 0.6794], ["O", 0.8674, 0.5439, 0.8934], ["O", 0.4865, 0.5778, 0.7413], ["O", 0.0468, 0.026, 0.4828], ["Zr", 0.2494, 0.8266, 0.8355], ["Zr", 0.1272, 0.1422, 0.5249], ["O", 0.0635, 0.7166, 0.7201], ["O", 0.4126, 0.1252, 0.7466], ["Zr", 0.4053, 0.2121, 0.6869], ["O", 0.7812, 0.1107, 0.6187], ["O", 0.585, 0.1647, 0.6603], ["O", 0.3809, 0.3613, 0.9909], ["Zr", 0.3598, 0.1621, 0.8359], ["O", 0.4683, 0.9614, 0.4905], ["Ga", 0.725, 0.2616, 0.645], ["Zr", 0.8558, 0.9618, 0.8977], ["Zr", 0.8224, 0.3776, 0.9137], ["Ga", 0.9681, 0.8967, 0.6043], ["O", 0.3015, 0.8539, 0.6052], ["O", 0.0776, 0.9128, 0.6519], ["O", 0.3726, 0.7971, 0.6964], ["O", 0.7488, 0.8817, 0.7973], ["O", 0.2222, 0.2149, 0.4784], ["O", 0.7776, 0.7005, 0.4925], ["Zr", 0.5799, 0.8247, 0.8277], ["Zr", 0.2228, 0.0172, 0.6216], ["O", 0.1386, 0.4401, 0.7988], ["O", 0.124, 0.6807, 0.8397], ["O", 0.9379, 0.2171, 0.5295], ["O", 0.8938, 0.6203, 0.7954], ["O", 0.5938, 0.6488, 0.9868], ["O", 0.4047, 0.845, 0.9878], ["Ga", 0.6444, 0.0192, 0.634], ["O", 0.6197, 0.1232, 0.4548], ["O", 0.6783, 0.4864, 0.5578], ["O", 0.1385, 0.0019, 0.7392], ["O", 0.2582, 0.0267, 0.554], ["O", 0.7307, 0.2172, 0.8901], ["O", 0.3872, 0.4627, 0.5665], ["O", 0.7262, 0.5408, 0.7256], ["O", 0.908, 0.3238, 0.8527], ["Ga", 0.5572, 0.2899, 0.7822], ["O", 0.3436, 0.0186, 0.6754], ["O", 0.1462, 0.1897, 0.8389], ["O", 0.4714, 0.7328, 0.5643], ["O", 0.9849, 0.0628, 0.9249], ["O", 0.2794, 0.006, 0.8051], ["O", 0.1002, 0.4463, 0.8889], ["O", 0.2717, 0.7733, 0.7737], ["Ga", 0.8608, 0.1814, 0.7317], ["O", 0.0071, 0.8663, 0.7875], ["Zr", 0.0193, 0.6305, 0.8935], ["Zr", 0.7474, 0.7339, 0.6685], ["Ga", 0.2781, 0.3943, 0.768], ["O", 0.6496, 0.6615, 0.819], ["O", 0.4138, 0.7925, 0.8549], ["Ga", 0.7292, 0.5471, 0.7861], ["O", 0.2356, 0.5097, 0.9567], ["O", 0.1326, 0.9537, 0.8643], ["O", 0.5323, 0.1905, 0.9568], ["O", 0.2782, 0.7832, 0.4911], ["O", 0.8447, 0.3295, 0.5971], ["O", 0.9887, 0.8149, 0.5549], ["O", 0.2869, 0.1964, 0.6316], ["Ga", 0.7886, 0.4951, 0.6039], ["Zr", 0.5822, 0.0996, 0.9028], ["O", 0.5312, 0.9479, 0.6003], ["Zr", 0.3699, 0.8763, 0.5361], ["Zr", 0.0759, 0.6168, 0.7721], ["O", 0.6616, 0.9434, 0.8748], ["O", 0.2428, 0.993, 0.9539], ["O", 0.7369, 0.3142, 0.4827], ["O", 0.8811, 0.8766, 0.452]]}, "structure_after_r2scan": {"lattice_angstrom": [[10.88, 0.0, 0.0], [0.0, 10.88, 0.0], [0.0, 0.0, 31.096]], "sites_fractional": [["Si", 0.9827, 0.985, 0.4369], ["Si", 0.279, 0.2768, 0.4335], ["Si", 0.028, 0.5232, 0.4353], ["Si", 0.2253, 0.7357, 0.4419], ["Si", 0.5206, 0.019, 0.4425], ["Si", 0.7125, 0.2379, 0.4372], ["Si", 0.4753, 0.4875, 0.4335], ["Si", 0.7869, 0.7671, 0.4418], ["Si", 0.1305, 0.3787, 0.3926], ["Si", 0.3802, 0.1218, 0.3952], ["Si", 0.1252, 0.877, 0.395], ["Si", 0.3674, 0.6334, 0.3948], ["Si", 0.6187, 0.3789, 0.3915], ["Si", 0.8704, 0.1321, 0.3975], ["Si", 0.628, 0.8708, 0.4006], ["Si", 0.8798, 0.6265, 0.3939], ["Si", 0.9988, 0.2509, 0.3513], ["Si", 0.2516, 0.0002, 0.351], ["Si", 0.0027, 0.7518, 0.3496], ["Si", 0.2516, 0.5044, 0.3489], ["Si", 0.4984, 0.2483, 0.3489], ["Si", 0.7492, 0.9995, 0.3526], ["Si", 0.502, 0.7531, 0.3523], ["Si", 0.7518, 0.5014, 0.3503], ["Si", 0.125, 0.125, 0.3061], ["Si", 0.375, 0.375, 0.3061], ["Si", 0.125, 0.625, 0.3061], ["Si", 0.375, 0.875, 0.3061], ["Si", 0.625, 0.125, 0.3061], ["Si", 0.875, 0.375, 0.3061], ["Si", 0.625, 0.625, 0.3061], ["Si", 0.875, 0.875, 0.3061], ["Si", 0.0, 0.0, 0.2624], ["Si", 0.25, 0.25, 0.2624], ["Si", 0.0, 0.5, 0.2624], ["Si", 0.25, 0.75, 0.2624], ["Si", 0.5, 0.0, 0.2624], ["Si", 0.75, 0.25, 0.2624], ["Si", 0.5, 0.5, 0.2624], ["Si", 0.75, 0.75, 0.2624], ["Si", 0.125, 0.375, 0.2187], ["Si", 0.375, 0.125, 0.2187], ["Si", 0.125, 0.875, 0.2187], ["Si", 0.375, 0.625, 0.2187], ["Si", 0.625, 0.375, 0.2187], ["Si", 0.875, 0.125, 0.2187], ["Si", 0.625, 0.875, 0.2187], ["Si", 0.875, 0.625, 0.2187], ["Si", 0.0, 0.25, 0.1749], ["Si", 0.25, 0.0, 0.1749], ["Si", 0.0, 0.75, 0.1749], ["Si", 0.25, 0.5, 0.1749], ["Si", 0.5, 0.25, 0.1749], ["Si", 0.75, 0.0, 0.1749], ["Si", 0.5, 0.75, 0.1749], ["Si", 0.75, 0.5, 0.1749], ["Si", 0.125, 0.125, 0.1312], ["Si", 0.375, 0.375, 0.1312], ["Si", 0.125, 0.625, 0.1312], ["Si", 0.375, 0.875, 0.1312], ["Si", 0.625, 0.125, 0.1312], ["Si", 0.875, 0.375, 0.1312], ["Si", 0.625, 0.625, 0.1312], ["Si", 0.875, 0.875, 0.1312], ["Si", 0.0046, 0.9991, 0.0845], ["Si", 0.2497, 0.2444, 0.0868], ["Si", 0.9934, 0.5047, 0.0851], ["Si", 0.2453, 0.7476, 0.0882], ["Si", 0.5029, 0.0019, 0.088], ["Si", 0.7557, 0.2492, 0.0835], ["Si", 0.5021, 0.4952, 0.0897], ["Si", 0.7536, 0.7484, 0.0867], ["Si", 0.1276, 0.3795, 0.0452], ["Si", 0.3737, 0.1132, 0.0423], ["Si", 0.126, 0.8645, 0.04], ["Si", 0.3755, 0.6213, 0.0488], ["Si", 0.6187, 0.3749, 0.0423], ["Si", 0.8891, 0.1268, 0.0361], ["Si", 0.6353, 0.8838, 0.0453], ["Si", 0.8609, 0.6221, 0.0362], ["Si", 0.0144, 0.2699, 0.9937], ["Si", 0.2914, 0.9484, 0.9996], ["Si", 0.9762, 0.7654, 0.995], ["Si", 0.2818, 0.4758, 0.0042], ["Si", 0.4792, 0.2578, 0.0005], ["Si", 0.7753, 0.9788, 0.9958], ["Si", 0.5, 0.7534, 0.011], ["Si", 0.6829, 0.537, 0.9958], ["O", 0.5195, 0.9051, 0.7676], ["Zr", 0.3371, 0.9717, 0.7384], ["O", 0.5756, 0.6676, 0.6476], ["Zr", 0.5159, 0.5674, 0.54], ["Zr", 0.7768, 0.2168, 0.8254], ["Ga", 0.9073, 0.1801, 0.5833], ["Ga", 0.8522, 0.4732, 0.6956], ["O", 0.8515, 0.5865, 0.6492], ["O", 0.4059, 0.4045, 0.6541], ["O", 0.1212, 0.6306, 0.4546], ["Zr", 0.1522, 0.0933, 0.9114], ["O", 0.8599, 0.0308, 0.7119], ["O", 0.9429, 0.1995, 0.7797], ["O", 0.2404, 0.3144, 0.7157], ["O", 0.0307, 0.0649, 0.5893], ["Ga", 0.064, 0.3517, 0.841], ["Ga", 0.1492, 0.448, 0.6929], ["Zr", 0.6901, 0.9531, 0.7389], ["O", 0.8142, 0.8097, 0.7186], ["O", 0.0328, 0.713, 0.9495], ["O", 0.69, 0.4679, 0.9494], ["O", 0.9129, 0.346, 0.9655], ["O", 0.5522, 0.1791, 0.8311], ["Zr", 0.2655, 0.3771, 0.5992], ["O", 0.1453, 0.2947, 0.5628], ["O", 0.6724, 0.4291, 0.6429], ["O", 0.8999, 0.556, 0.5579], ["O", 0.6972, 0.3755, 0.7964], ["O", 0.8338, 0.3006, 0.6886], ["O", 0.2892, 0.2574, 0.8955], ["Zr", 0.4586, 0.8141, 0.6318], ["O", 0.8819, 0.0567, 0.8422], ["O", 0.8738, 0.8707, 0.9774], ["Ga", 0.8724, 0.7882, 0.8121], ["Ga", 0.8942, 0.7045, 0.5318], ["O", 0.9012, 0.7943, 0.8713], ["O", 0.9655, 0.4597, 0.4776], ["O", 0.3888, 0.327, 0.7993], ["O", 0.1531, 0.4707, 0.6371], ["O", 0.8184, 0.8478, 0.6228], ["O", 0.122, 0.2453, 0.9556], ["Zr", 0.541, 0.4926, 0.6867], ["Zr", 0.0047, 0.8961, 0.7139], ["O", 0.2356, 0.552, 0.7359], ["Ga", 0.2097, 0.3775, 0.9255], ["O", 0.531, 0.336, 0.7214], ["O", 0.002, 0.4777, 0.7222], ["O", 0.3806, 0.3789, 0.4489], ["Zr", 0.0575, 0.0556, 0.8028], ["Zr", 0.8545, 0.3913, 0.5204], ["Ga", 0.3462, 0.6876, 0.731], ["O", 0.5227, 0.5555, 0.4774], ["O", 0.7215, 0.0188, 0.9478], ["O", 0.4109, 0.056, 0.8836], ["O", 0.6993, 0.1442, 0.7614], ["O", 0.6199, 0.9066, 0.676], ["O", 0.8688, 0.5476, 0.8933], ["O", 0.4807, 0.5966, 0.7345], ["O", 0.0482, 0.0314, 0.4802], ["Zr", 0.2438, 0.8365, 0.8322], ["Zr", 0.1231, 0.1492, 0.522], ["O", 0.0618, 0.7249, 0.7215], ["O", 0.4348, 0.1319, 0.7426], ["Zr", 0.4026, 0.225, 0.6823], ["O", 0.777, 0.116, 0.6154], ["O", 0.579, 0.1733, 0.6557], ["O", 0.3754, 0.3636, 0.9881], ["Zr", 0.3531, 0.173, 0.8396], ["O", 0.4678, 0.9675, 0.4888], ["Ga", 0.7217, 0.2679, 0.6418], ["Zr", 0.85, 0.9604, 0.897], ["Zr", 0.8141, 0.3833, 0.9148], ["Ga", 0.9686, 0.8998, 0.6029], ["O", 0.2977, 0.8658, 0.6039], ["O", 0.0725, 0.9203, 0.6513], ["O", 0.369, 0.8114, 0.6916], ["O", 0.7419, 0.8823, 0.795], ["O", 0.2211, 0.2245, 0.4775], ["O", 0.7764, 0.7052, 0.4906], ["Zr", 0.5744, 0.8268, 0.8266], ["Zr", 0.2187, 0.0273, 0.6193], ["O", 0.1294, 0.4383, 0.7963], ["O", 0.1191, 0.6869, 0.8344], ["O", 0.9326, 0.2202, 0.5269], ["O", 0.8848, 0.623, 0.7929], ["O", 0.5899, 0.6548, 0.9849], ["O", 0.401, 0.8476, 0.9863], ["Ga", 0.6396, 0.0266, 0.6313], ["O", 0.6209, 0.1273, 0.4537], ["O", 0.6765, 0.4911, 0.5553], ["O", 0.1298, 0.0147, 0.7395], ["O", 0.2542, 0.0349, 0.5515], ["O", 0.7204, 0.2268, 0.8896], ["O", 0.3846, 0.4666, 0.5613], ["O", 0.7208, 0.5451, 0.7236], ["O", 0.9015, 0.3296, 0.8533], ["Ga", 0.5466, 0.2554, 0.7738], ["O", 0.3207, 0.0409, 0.677], ["O", 0.137, 0.1963, 0.84], ["O", 0.4644, 0.7378, 0.5626], ["O", 0.9786, 0.0624, 0.9244], ["O", 0.2784, 0.0221, 0.8033], ["O", 0.1033, 0.4554, 0.8867], ["O", 0.276, 0.796, 0.7698], ["Ga", 0.8502, 0.1879, 0.7312], ["O", 0.9961, 0.8796, 0.7864], ["Zr", 0.018, 0.6358, 0.8923], ["Zr", 0.7464, 0.7391, 0.6655], ["Ga", 0.2723, 0.3971, 0.7666], ["O", 0.6395, 0.6618, 0.8163], ["O", 0.4059, 0.7973, 0.8519], ["Ga", 0.7182, 0.544, 0.7847], ["O", 0.2289, 0.516, 0.9571], ["O", 0.1294, 0.961, 0.8623], ["O", 0.5295, 0.1949, 0.9563], ["O", 0.2778, 0.7895, 0.4883], ["O", 0.8439, 0.335, 0.5957], ["O", 0.9897, 0.8201, 0.553], ["O", 0.2961, 0.2043, 0.6247], ["Ga", 0.7869, 0.5014, 0.6015], ["Zr", 0.58, 0.1005, 0.9038], ["O", 0.526, 0.9544, 0.5978], ["Zr", 0.3654, 0.8852, 0.5332], ["Zr", 0.0643, 0.6135, 0.7708], ["O", 0.6569, 0.9427, 0.8737], ["O", 0.2362, 0.9954, 0.9539], ["O", 0.7377, 0.3214, 0.4799], ["O", 0.8824, 0.8799, 0.4511]]}, "definitions": "The barrier for holes is the channel's valence edge less the insulator's, and that for electrons is the insulator's conduction edge less the channel's. By our own rule, the glass's valence edge passes over one filled level for every 20 anions, which in oxides usually puts it 0.2 to 0.7 eV under the highest, and with nitrogen can put it further. Its conduction edge passes over up to as many empty levels that are spread over fewer than ten atoms.", "run_times": ["r²SCAN and HSE06 on the channel's crystal in our DFT code (8 atoms): 26 s on 16 vCPUs (Intel Xeon).", "melt, quench and vibrations of the glass with PET-MAD, 6 runs (112 atoms): 2,018 to 3,136 s each on 4 vCPUs (AMD EPYC).", "r²SCAN relaxation of the glass in our DFT code, 6 runs (112 atoms): 100 to 1,210 s each on 16 vCPUs (AMD EPYC, Intel Xeon).", "levels of the glass in our DFT code, once with HSE06 and twice with dielectric-dependent PBE0, 6 runs (112 atoms): 332 to 694 s each on 16 vCPUs (AMD EPYC, Intel Xeon).", "melt and quench of the insulator on the channel with PET-MAD, 10 runs (216 atoms): 695 to 1,770 s each on 16 vCPUs (AMD EPYC, Intel Xeon).", "r²SCAN relaxation of the stack in our DFT code, 10 runs (216 atoms): 104 to 413 s each on 16 vCPUs (AMD EPYC, Intel Xeon)."]}